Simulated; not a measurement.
{"formula": "Ba2HgPuS5", "space_group": "Cc", "property": "Bader charges", "method": {"name": "r²SCAN+rVV10, with Bader's analysis of the density", "program": "our DFT code", "known_error": "In our tests on over 100 crystals, our DFT code's and VASP's mean charges of an element differed by 0.01 e in the median, and by about 0.3 e at most, in perchlorates, where our DFT code's match a calculation with all the electrons."}, "notes": ["Sites are numbered by element in the order of the structure's list, and are given only where an element's atoms differ by 0.05 e or more.", "A Bader charge is not an oxidation state: in a salt it's usually smaller, and in an alloy it also counts how the atoms share the space.", "Our own script averages the atoms' charges, and gives any maximum of the density on a bond between two like atoms of a non-metal or metalloid to those atoms.", "The values leave out spin–orbit coupling.", "The remaining notes are on the crystal's structure and ground state.", "A partly filled 5f shell has several states in r²SCAN, and a calculation can end in one that is up to 0.1 eV per atom above the lowest, with another gap and another ranking of the magnetic orders. An order of the 5f electrons can distort a crystal far more here than it really does: in our tests it strained a cubic one by 3.5%.", "r²SCAN puts the filled 5f levels of plutonium too high and the empty ones too low, so the real gap may be much wider than r²SCAN's.", "The ground state leaves out spin–orbit coupling, which may narrow its gap.", "r²SCAN+rVV10 can choose the wrong magnetic order, or give one to a crystal that really has none."], "caution": "The crystal's structure or ground state is in some doubt; see the notes after the results.", "values": {"mean_charges_e": {"Ba": 1.49, "Hg": 0.48, "Pu": 1.95, "S": -1.08}, "charges_of_unlike_sites_e": {"S1": -1.17, "S2": -1.16, "S3": -0.81, "S4": -1.04, "S5": -1.23}, "mean_basin_volumes_Å3": {"Ba": 26.1, "Hg": 23.8, "Pu": 19.1, "S": 28.7}}, "structure": {"cell": {"a": 4.16, "b": 17.996, "c": 12.742, "beta": 90.29}, "sites": [["Ba", "4a", 0, 0.1126, 0], ["Ba", "4a", 0.0004, 0.1279, 0.3766], ["Hg", "4a", 0.0371, 0.4623, 0.2381], ["Pu", "4a", 0.004, 0.2063, 0.676], ["S", "4a", 0.0033, 0.2884, 0.0384], ["S", "4a", 0.0064, 0.3046, 0.3158], ["S", "4a", 0.025, 0.0577, 0.6287], ["S", "4a", 0.498, 0.0038, 0.4189], ["S", "4a", 0.4976, 0.1478, 0.1851]], "relaxed_in": "r²SCAN+rVV10", "starting_structure": "a calculated one from the Alexandria database"}, "ground_state": {"method": "r²SCAN+rVV10", "program": "our DFT code", "energy_above_hull_meV_per_atom": null, "magnetic_order": "ferromagnetic", "kind_of_order_is_decided_in_this_method": false}, "notes_on_the_results": {"notes": ["The remaining notes are on the crystal's structure and ground state.", "The crystal's relaxation began in space group Cmc2_1 with 18 atoms in the primitive cell, and didn't keep that symmetry.", "The ground state's moments on plutonium are the spins alone, without the orbital moments that spin–orbit coupling brings. The real moments on plutonium, and their order, may be quite different, or they may vanish.", "The magnetic order is undecided, since the lowest states are too close to rank with confidence.", "The f electrons can settle in several states here, and a plain start needn't reach the lowest. So after a first relaxation and search of the magnetic orders, our DFT code searched for it, on coarse settings and with no symmetry imposed. The r²SCAN+rVV10 structure and order were then found again, starting from that search's orbitals. A lower state may still exist, as in a larger cell. The crystal isn't compared with competing phases, since their orbitals weren't searched in that way. The ground state wasn't run with spin–orbit coupling."]}, "run_times": {"this_property": ["Our DFT code, r²SCAN+rVV10 single point with Bader charges (18 atoms, 108 k-points, spin-polarised): 11 min on 4 vCPUs (Intel Xeon)."]}}